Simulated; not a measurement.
{"series": "Ru(cyclo[CH2CHCHCHCHCH])(C6H6)* → Ru(C6H6)* + cyclo[CH2CHCHCHCHCH]* (C6H6 is benzene, C6H6), on the clean faces of conductors", "what_changes": "the face", "about": "These values are gathered from the members' own records, and the series may have further members that aren't given here. A pair of members is compared in the methods that have both. The methods disagree on it if two put it in opposite orders, each by more than any stated margin, and it's otherwise too close to tell if one is within that margin. Signs are counted likewise. A percentage is null where the mean size is within the margin. Agreement between methods doesn't show that they're right.", "quantities": [{"quantity": "the reaction's energy, in eV", "methods_and_checks": ["Plane-wave PAW DFT. rev-vdW-DF2 made the structures and vibrations, from starts that learned potentials proposed, and r²SCAN+rVV10, optB88-vdW and RPBE are single points on those structures. optB88-vdW is close kin to rev-vdW-DF2, so their agreement shows little, and RPBE has no dispersion, so it binds large fragments too weakly. A star marks what is adsorbed. Each fragment is alone in its cell on a clean face, where a film that grows is crowded and rough. Energies are electronic, with no zero-point energy unless they say so. Against 9 binding energies of H, O and small molecules on Ru, Rh and Ir, derived from measurements, the mean absolute error was 0.33 eV (29% of the mean size) in rev-vdW-DF2, 0.49 (43%) in r²SCAN+rVV10, 0.33 (29%) in optB88-vdW and 0.29 (25%) in RPBE. In rev-vdW-DF2, all of them were too strong. RPBE's error is mostly that of NH₃ and two alkanes, which it binds too weakly or not at all. In rev-vdW-DF2, 7 differences between them of over 0.2 eV (0.61 on average) were 25% off, and 100% had the right sign. So rev-vdW-DF2 missed our pass mark (0.2 eV and 25%, with differences under 50% off and 85% right in sign). Trends between faces are barely tested. No measured case had a halogen, a precursor or a large ligand, or was on Mo or a compound. In all 26 whole reactions that were checked against tabulated enthalpies (of metal halides, carbonyls and RuO₄), all four methods put the way from the gaseous precursor to the film too far uphill, by a mean 1.6 to 1.9 eV a molecule (47% to 57% of the mean size). Their spread doesn't show this error, and how it's shared among the steps is unknown."], "members": [{"member": "CsCl-type RuSi(110)", "rev-vdW-DF2": -1.2, "r²SCAN+rVV10": -1.41, "optB88-vdW": -1.3, "RPBE": -1.9}, {"member": "Ru(0001)", "note": "Ru(cyclo[CH2CHCHCHCHCH])(C6H6)* has a ring that lies on the slab, and holds its Ru by only one carbon, so it's well on the way to splitting.", "rev-vdW-DF2": -0.48, "r²SCAN+rVV10": -0.43, "optB88-vdW": -0.67, "RPBE": -1.38}, {"member": "Ru(10-11)", "note": "Ru(cyclo[CH2CHCHCHCHCH])(C6H6)* has a ring that lies on the slab, and holds its Ru by only one carbon, so it's well on the way to splitting. Ru(C6H6)* has a ring that lies on the slab, and holds its Ru by only one carbon, so it's well on the way to splitting.", "rev-vdW-DF2": -0.17, "r²SCAN+rVV10": -0.19, "optB88-vdW": -0.11, "RPBE": -0.01}, {"member": "Ru(10-15)", "note": "Ru(cyclo[CH2CHCHCHCHCH])(C6H6)* has a ring that lies on the slab, and holds its Ru by only one carbon, so it's well on the way to splitting.", "rev-vdW-DF2": -0.46, "r²SCAN+rVV10": -0.52, "optB88-vdW": -0.54, "RPBE": -0.8}, {"member": "RuAl(100)", "rev-vdW-DF2": -1.48, "r²SCAN+rVV10": -1.43, "optB88-vdW": -1.46, "RPBE": -1.56}, {"member": "RuAl(110)", "note": "Ru(cyclo[CH2CHCHCHCHCH])(C6H6)* has a ring that lies on the slab, and holds its Ru by only one carbon, so it's well on the way to splitting.", "rev-vdW-DF2": -0.96, "r²SCAN+rVV10": -0.89, "optB88-vdW": -1.1, "RPBE": -1.55}], "agreement": {"margin": 0.05, "all methods but RPBE": {"on_each_member's_sign": {"agree": 6, "disagree": 0}, "on_each_pair's_order": {"agree": 13, "disagree": 1, "too_close_to_tell": 1}}, "all methods": {"on_each_member's_sign": {"agree": 5, "disagree": 0, "too_close_to_tell": 1}, "on_each_pair's_order": {"agree": 12, "disagree": 2, "too_close_to_tell": 1}}, "r²SCAN+rVV10 against rev-vdW-DF2": {"on_each_member's_sign": {"agree": 6, "disagree": 0}, "on_each_pair's_order": {"agree": 13, "disagree": 0, "too_close_to_tell": 2}, "mean_difference": -0.02, "mean_absolute_difference_as_percent_of_the_mean_size": 9.7, "mean_absolute_difference_in_changes_between_members_as_percent_of_their_mean_size": 19.5}, "optB88-vdW against rev-vdW-DF2": {"on_each_member's_sign": {"agree": 6, "disagree": 0}, "on_each_pair's_order": {"agree": 14, "disagree": 0, "too_close_to_tell": 1}, "mean_difference": -0.0717, "mean_absolute_difference_as_percent_of_the_mean_size": 12.4, "mean_absolute_difference_in_changes_between_members_as_percent_of_their_mean_size": 18.9}, "RPBE against rev-vdW-DF2": {"on_each_member's_sign": {"agree": 5, "disagree": 0, "too_close_to_tell": 1}, "on_each_pair's_order": {"agree": 12, "disagree": 1, "too_close_to_tell": 2}, "mean_difference": -0.408, "mean_absolute_difference_as_percent_of_the_mean_size": 58.3, "mean_absolute_difference_in_changes_between_members_as_percent_of_their_mean_size": 80.1}}}, {"quantity": "the barrier, as the rise from the reactants to the highest of them, the top and the products, in eV", "methods_and_checks": ["Plane-wave PAW DFT. rev-vdW-DF2 made the structures and vibrations, from starts that learned potentials proposed, and r²SCAN+rVV10, optB88-vdW and RPBE are single points on those structures. optB88-vdW is close kin to rev-vdW-DF2, so their agreement shows little, and RPBE has no dispersion, so it binds large fragments too weakly. A star marks what is adsorbed. Each fragment is alone in its cell on a clean face, where a film that grows is crowded and rough. Energies are electronic, with no zero-point energy unless they say so. Against 15 barriers of small molecules on Ru, Rh, Ir and NiAl, derived from measurements (three are those of functionals that match molecular beams, one of them RPBE), the mean absolute error was 0.41 eV (46% of the mean size) in rev-vdW-DF2, 0.50 (55%) in r²SCAN+rVV10, 0.35 (39%) in optB88-vdW and 0.16 (18%) in RPBE. On average rev-vdW-DF2 put the 7 from the gas 0.56 eV (77%) too low, the 5 splittings on the surface 0.29 eV (31%) too low and the 3 recombinations 0.28 eV (22%) too high. In rev-vdW-DF2, 29 differences between them of over 0.2 eV (0.87 on average) were 58% off, and 86% had the right sign. So rev-vdW-DF2 missed our pass mark (0.2 eV and 25%, with differences under 50% off and 85% right in sign). RPBE met it. Trends between faces are barely tested. No measured case had a halogen, a precursor or a large ligand, or was on Mo or a silicide. In all 26 whole reactions that were checked against tabulated enthalpies (of metal halides, carbonyls and RuO₄), all four methods put the way from the gaseous precursor to the film too far uphill, by a mean 1.6 to 1.9 eV a molecule (47% to 57% of the mean size). Their spread doesn't show this error, and how it's shared among the steps is unknown."]}]}